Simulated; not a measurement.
{"material": "AlN, as a (0001) film at +2% biaxial strain", "series": ["AlN, in a cell of 48 formula units, as a film: the strain changes", "Wurtzites, in a cell of 48 formula units, as a film at +2% strain: the host changes"], "method": "Plane-wave PAW DFT in our DFT code, with static nuclei, in a neutral periodic cell of 48 formula units, Al48N48. Structures were searched with the learned potential PET-MAD, which also proposed the steps, and relaxed on r²SCAN+rVV10's forces at the k-point (¼, ¼, ¼). Values in r²SCAN, PBEsol and LDA are each relaxed again in that functional, on its own lattice, and HSE06's are single points on the r²SCAN+rVV10 structures. Energies, gaps and charges are taken on four k-points that include Γ, after a search for lower electronic states, which also tries spin in the main method, and in the others if the gap is narrow. A gap is between the last filled and the first empty level there, a defect's included. The smooth cutoff is centred at 570 eV, or 510 eV in HSE06. The film is a bulk cell with no surfaces, whose plane is held at this strain from the same composition's stress-free wurtzite phase (positive is tensile). Its height is free. The RPA (with screening to 400 eV) is a single point on r²SCAN's orbitals, with the r²SCAN+rVV10 structures folded back to their small cells (8×8×5 k-points for 4 atoms). Coordinations are Hoppe's effective ones, with their weighted bond lengths. Uniform reversal is a climbing elastic band on which the columns of atoms along c are held in step. The atoms are otherwise free. A barrier is its top over the starting state. That top wasn't tested for a second unstable direction, so a lower way may lie beside it. The polarisation is half the charge that a reversal moves along c, by Berry phases. Those phases, and the images' and the reversed state's energies, are at (¼, ¼, ¼). The steepest slope is the field along c at which the band's own path would run downhill throughout. Nothing is relaxed in a field, so it only estimates the intrinsic coercive field. Real films switch by nuclei and moving walls, at lower fields. The free path holds no atoms, and its barrier depends on the cell's size. It was searched with PET-MAD, on which its way between the saddles rests. The other methods have only the saddle that is highest in the main one.", "known_errors": ["The checks against measurements give mean differences, for r²SCAN+rVV10 unless another method is named. Our marks were set beforehand. A value's is in brackets, and changes between compositions or stresses have to be within 50% of their size, with 80% going the right way.", "The polarisation, against the remanent one of AlScN, AlBN, AlYN, AlGdN, GaScN and ZnMgO films: 7% off on 15 values (mark 10%); the changes are 37% off; 6 of 6 go the right way. This met our marks.", "The steepest slope of a uniform reversal's energy against its polarisation, in stress-free cells, against alloy films' coercive fields: 4.0 times as large on 9 values (mark 50%). This missed our marks. In clamped AlScN it's 6 times. Films switch by nuclei and moving walls.", "That slope's relative changes, against those of coercive fields: the changes are 39% off; 12 of 14 go the right way. This met our marks.", "Barriers have no measured values. Other dopants weren't checked, nor the effects of vacancies.", "VASP's r²SCAN+rVV10 differs by 1% on 6 barriers (of 228 meV per formula unit on average).", "In undoped crystals, on 24 barriers (of 409 meV per formula unit on average), the differences from the RPA are 3% for r²SCAN+rVV10, 4% for r²SCAN, 8% for PBEsol, 4% for LDA and 2% for HSE06.", "The free path is searched twice, the second time harder, and the lower sound one is kept. ", "Our DFT code warns that the Berry phases' mesh is coarse, but 2×2×4 k-points changed 7 polarisations by 0.2% at most.", "Another quasi-random arrangement of the dopants changed 12 uniform barriers by 4% on average, and 19 meV per formula unit at most."], "starting_state": {"r²SCAN+rVV10": {"a_A": 3.166, "c_A": 4.914, "c_over_a": 1.552, "mean_u": 0.3872, "least_and_most_buckling_of_a_column_A": [0.55, 0.55], "volume_per_cation_site_A3": 21.33, "by_element": {"Al": {"coordination": 4.0, "bond_A": 1.908, "bader_charge_e": 2.5}, "N": {"coordination": 4.0, "bond_A": 1.908, "bader_charge_e": -2.5}}, "mean_stress_in_the_plane_GPa": 9.0}, "gap_eV": {"r²SCAN+rVV10": 4.47, "HSE06": 5.2}}, "uniform_reversal": {"by the layered hexagonal structure": {"motion": "Each buckled layer flattens, and buckles the other way.", "barrier_meV_per_formula_unit": {"r²SCAN+rVV10": 282.4, "r²SCAN": 290.3, "PBEsol": 250.1, "LDA": 252.0, "HSE06": 280.7, "RPA@r²SCAN": 287.3}, "polarisation_uC_per_cm2": {"r²SCAN+rVV10": 125.6, "r²SCAN": 125.4, "PBEsol": 124.0, "LDA": 126.0}, "steepest_slope_as_a_field_there_and_back_MV_per_cm": {"r²SCAN+rVV10": [30.2, 30.2], "r²SCAN": [30.9, 30.6], "PBEsol": [26.9, 26.7], "LDA": [27.5, 27.4]}, "reversed_state's_energy_meV_per_formula_unit": {"r²SCAN+rVV10": 0.0, "r²SCAN": 0.0, "PBEsol": 0.0, "LDA": 0.0}, "r²SCAN+rVV10": {"anions'_mean_travel_against_the_cations_A": 1.108, "effective_charge_of_an_anion_over_that_travel_e": -3.02, "images": {"charge_switched_uC_per_cm2": [0.0, 8.6, 20.2, 35.9, 56.8, 85.7, 125.6, 165.5, 194.6, 215.3, 231.0, 242.6, 251.3], "energy_meV_per_formula_unit": [0.0, 17.2, 61.4, 123.1, 191.2, 253.6, 282.7, 253.7, 190.9, 123.3, 61.5, 17.3, 0.0], "largest_force_left_eV_per_A": 0.06}}, "top": {"r²SCAN+rVV10": {"a_A": 3.166, "c_A": 4.292, "c_over_a": 1.356, "mean_u": 0.5, "least_and_most_buckling_of_a_column_A": [0.0, 0.0], "volume_per_cation_site_A3": 18.62, "by_element": {"Al": {"coordination": 4.0, "bond_A": 1.873, "bader_charge_e": 2.53}, "N": {"coordination": 4.0, "bond_A": 1.873, "bader_charge_e": -2.53}}, "mean_stress_in_the_plane_GPa": -21.2}, "gap_eV": {"r²SCAN+rVV10": 4.21, "HSE06": 4.93}}}}, "lowest_free_path_found": {"search": "PET-MAD relaxed 10 paths, towards 1 reversed state. The one that was kept, by its r²SCAN+rVV10 top, began as the route by the layered hexagonal structure, taken by single columns. It has 22 high summits in PET-MAD, of which r²SCAN+rVV10 refined 1.", "barrier_meV_per_formula_unit": {"r²SCAN+rVV10": 86.8, "r²SCAN": 83.9, "PBEsol": 84.0, "LDA": 87.0, "HSE06": 84.4}, "r²SCAN+rVV10": {"barrier_eV_per_cell": 4.17, "barrier_over_the_lowest_uniform_one": 0.31, "columns_at_the_top": {"under a fifth of the way": 18, "on their way": 1, "over four fifths of the way": 5}}, "top": {"r²SCAN+rVV10": {"a_A": 3.166, "c_A": 4.963, "c_over_a": 1.568, "mean_u": 0.4383, "least_and_most_buckling_of_a_column_A": [-0.57, 0.59], "volume_per_cation_site_A3": 21.54, "by_element": {"Al": {"coordination": 4.0, "bond_A": 1.9, "bader_charge_e": 2.5}, "N": {"coordination": 4.0, "bond_A": 1.9, "bader_charge_e": -2.5}}, "mean_stress_in_the_plane_GPa": 7.0}, "gap_eV": {"r²SCAN+rVV10": 4.14, "HSE06": 4.86}}}, "changes": {"from": "AlN, as a (0001) film at 0% biaxial strain", "the barrier to uniform reversal by the layered hexagonal structure, in meV per formula unit": {"r²SCAN+rVV10": -152.5, "r²SCAN": -150.0, "PBEsol": -146.9, "LDA": -153.3, "HSE06": -150.4, "RPA@r²SCAN": -148.5, "methods_agree_on_the_sign": "yes"}, "the barrier on the lowest free path found, in meV per formula unit": {"r²SCAN+rVV10": -9.1, "r²SCAN": -8.3, "PBEsol": -9.6, "LDA": -10.3, "HSE06": -8.6, "methods_agree_on_the_sign": "yes"}, "the polarisation that reverses by the layered hexagonal structure, in μC/cm²": {"r²SCAN+rVV10": -9.3, "r²SCAN": -9.3, "PBEsol": -9.8, "LDA": -10.0, "methods_agree_on_the_sign": "yes"}}, "r²SCAN+rVV10_structure_at_the_top_by_the_layered_hexagonal_structure": {"cell_A": [[9.498, 0.0, 0.0], [0.0, 10.967, 0.0], [0.0, 0.0, 8.583]], "fractional_positions": {"Al": "0.0000 0.0000 0.9718; 0.1667 0.2500 0.9718; 0.0000 0.1667 0.2218; 0.1667 0.4167 0.2218; 0.0000 0.0000 0.4718; 0.1667 0.2500 0.4718; 0.0000 0.1667 0.7218; 0.1667 0.4167 0.7218; 0.0000 0.5000 0.9718; 0.1667 0.7500 0.9718; 0.0000 0.6667 0.2218; 0.1667 0.9167 0.2218; 0.0000 0.5000 0.4718; 0.1667 0.7500 0.4718; 0.0000 0.6667 0.7218; 0.1667 0.9167 0.7218; 0.3333 0.0000 0.9718; 0.5000 0.2500 0.9718; 0.3333 0.1667 0.2218; 0.5000 0.4167 0.2218; 0.3333 0.0000 0.4718; 0.5000 0.2500 0.4718; 0.3333 0.1667 0.7218; 0.5000 0.4167 0.7218; 0.3333 0.5000 0.9718; 0.5000 0.7500 0.9718; 0.3333 0.6667 0.2218; 0.5000 0.9167 0.2218; 0.3333 0.5000 0.4718; 0.5000 0.7500 0.4718; 0.3333 0.6667 0.7218; 0.5000 0.9167 0.7218; 0.6667 0.0000 0.9718; 0.8333 0.2500 0.9718; 0.6667 0.1667 0.2218; 0.8333 0.4167 0.2218; 0.6667 0.0000 0.4718; 0.8333 0.2500 0.4718; 0.6667 0.1667 0.7218; 0.8333 0.4167 0.7218; 0.6667 0.5000 0.9718; 0.8333 0.7500 0.9718; 0.6667 0.6667 0.2218; 0.8333 0.9167 0.2218; 0.6667 0.5000 0.4718; 0.8333 0.7500 0.4718; 0.6667 0.6667 0.7218; 0.8333 0.9167 0.7218", "N": "0.0000 0.0000 0.2218; 0.1667 0.2500 0.2218; 0.0000 0.1667 0.4718; 0.1667 0.4167 0.4718; 0.0000 0.0000 0.7218; 0.1667 0.2500 0.7218; 0.0000 0.1667 0.9718; 0.1667 0.4167 0.9718; 0.0000 0.5000 0.2218; 0.1667 0.7500 0.2218; 0.0000 0.6667 0.4718; 0.1667 0.9167 0.4718; 0.0000 0.5000 0.7218; 0.1667 0.7500 0.7218; 0.0000 0.6667 0.9718; 0.1667 0.9167 0.9718; 0.3333 0.0000 0.2218; 0.5000 0.2500 0.2218; 0.3333 0.1667 0.4718; 0.5000 0.4167 0.4718; 0.3333 0.0000 0.7218; 0.5000 0.2500 0.7218; 0.3333 0.1667 0.9718; 0.5000 0.4167 0.9718; 0.3333 0.5000 0.2218; 0.5000 0.7500 0.2218; 0.3333 0.6667 0.4718; 0.5000 0.9167 0.4718; 0.3333 0.5000 0.7218; 0.5000 0.7500 0.7218; 0.3333 0.6667 0.9718; 0.5000 0.9167 0.9718; 0.6667 0.0000 0.2218; 0.8333 0.2500 0.2218; 0.6667 0.1667 0.4718; 0.8333 0.4167 0.4718; 0.6667 0.0000 0.7218; 0.8333 0.2500 0.7218; 0.6667 0.1667 0.9718; 0.8333 0.4167 0.9718; 0.6667 0.5000 0.2218; 0.8333 0.7500 0.2218; 0.6667 0.6667 0.4718; 0.8333 0.9167 0.4718; 0.6667 0.5000 0.7218; 0.8333 0.7500 0.7218; 0.6667 0.6667 0.9718; 0.8333 0.9167 0.9718"}}, "run_times": ["one route's r²SCAN+rVV10 relaxations and elastic bands in our DFT code, with starts and steps from PET-MAD (96 atoms): 500 s on 4 vCPUs (AMD EPYC).", "a search for paths with PET-MAD, and its r²SCAN+rVV10 saddles in our DFT code (96 atoms): 2,329 s on 8 vCPUs (AMD EPYC).", "a search for paths with PET-MAD, and its r²SCAN+rVV10 saddles in our DFT code (96 atoms): 4,750 s on 16 vCPUs (AMD EPYC).", "r²SCAN+rVV10 single points in our DFT code, with a search for lower electronic states and Bader charges (96 atoms): 147 s on 8 vCPUs (AMD EPYC).", "the phases, bands and saddle relaxed again in r²SCAN, in our DFT code, with steps from PET-MAD (96 atoms): 343 s on 4 vCPUs (AMD EPYC).", "r²SCAN single points in our DFT code, with a search for lower electronic states (96 atoms): 36 s on 8 vCPUs (AMD EPYC).", "the phases, bands and saddle relaxed again in PBEsol, in our DFT code, with steps from PET-MAD (96 atoms): 286 s on 4 vCPUs (AMD EPYC).", "PBEsol single points in our DFT code, with a search for lower electronic states (96 atoms): 26 s on 8 vCPUs (AMD EPYC).", "the phases, bands and saddle relaxed again in LDA, in our DFT code, with steps from PET-MAD (96 atoms): 219 s on 4 vCPUs (AMD EPYC).", "LDA single points in our DFT code, with a search for lower electronic states (96 atoms): 24 s on 8 vCPUs (AMD EPYC).", "HSE06 single points in our DFT code, with a search for lower electronic states (96 atoms): 22 s on one H200.", "single point with r²SCAN, then the RPA, in our DFT code, 2 runs (4 atoms): 11 to 20 s each on one H200.", "single point with r²SCAN, then the RPA, in our DFT code (4 atoms): 11 s on one H100.", "r²SCAN+rVV10 single points in our DFT code, with a search for lower electronic states and Berry phases (96 atoms): 103 s on 8 vCPUs (AMD EPYC).", "r²SCAN single points in our DFT code, with a search for lower electronic states and Berry phases (96 atoms): 67 s on 8 vCPUs (AMD EPYC).", "PBEsol single points in our DFT code, with a search for lower electronic states and Berry phases (96 atoms): 46 s on 8 vCPUs (AMD EPYC).", "LDA single points in our DFT code, with a search for lower electronic states and Berry phases (96 atoms): 46 s on 8 vCPUs (AMD EPYC)."]}